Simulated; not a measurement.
{"formula": "CsTl2BiBr6", "space_group": "R3", "property": "band gap", "method": {"name": "HSE06, without phonons or spin–orbit coupling, but for the values that name the coupling", "program": "dft", "known_error": "In our tests on ten halides of Tl or Pb, HSE06 without spin–orbit coupling missed the measured gap by 0.3 eV on average, either way."}, "notes": ["HSE06's band edges were sought on its k-mesh, at points where the ground state's bands lie at or near their edges, and where its own levels pointed to a narrower gap. So a place that symmetry doesn't fix is usually taken from those bands, and is only rough.", "The change that spin–orbit coupling makes to the gap is from HSE06 made self-consistent with it.", "In our tests on five halides of Tl or Pb, HSE06's gap with the coupling was 0.4 to 1.0 eV narrower than the measured one.", "Coordinates of k are in the reciprocal axes of the conventional cell."], "caution": "The crystal's structure or ground state is in some doubt; see the notes after the results.", "structure": {"cell": {"a": 8.312, "c": 20.273}, "sites": [["Cs", "3a", 0, 0, 0], ["Tl", "3a", 0, 0, 0.209], ["Tl", "3a", 0, 0, 0.737], ["Bi", "3a", 0, 0, 0.5269], ["Br", "9b", 0.0606, 0.3633, 0.1161], ["Br", "9b", 0.089, 0.7085, 0.2839]], "relaxed_in": "r²SCAN+rVV10", "starting_structure": "a calculated one from the Alexandria database"}, "values": {"band_gap_eV": 3.82, "gap_type": "indirect", "valence_top_at": "Γ", "conduction_bottom_at": "near k = (0.25, −0.17, 0.82)", "least_direct_gap_eV": 3.9, "least_direct_gap_at": "near k = (0.17, −0.11, 0.68)", "band_gap_with_spin_orbit_eV": 2.76, "least_direct_gap_with_spin_orbit_eV": 2.8}, "ground_state": {"method": "r²SCAN+rVV10", "program": "dft", "energy_above_hull_meV_per_atom": 74, "band_gap_eV": 3.36, "band_gap_with_spin_orbit_eV": 2.34, "magnetic_order": "none"}, "notes_on_the_results": {"notes": ["The remaining notes are on the crystal's structure and ground state.", "The crystal's relaxation moved far from the starting structure."]}, "run_times": {"this_property": ["HSE06 single point with band energies, 2 runs (10 atoms, bands at 4 k-points): 19 s (2×2×2 k-mesh) and 40 s (16 k-points) on 16 vCPUs (Intel Xeon).", "HSE06+SOC single point with band energies (10 atoms, 2×2×2 k-mesh, bands at 4 k-points): 4.2 min on 16 vCPUs (Intel Xeon).", "Together these used 83 vCPU-minutes."]}}